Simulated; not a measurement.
{"material": "amorphous SiO₂/largely crystalline HfO₂ with an oxide layer of 75% Ac and 25% Pb", "family": "dipole layers between amorphous silica and largely crystalline hafnia", "design": {"dopant": "Pb", "codopant": "Ac", "share": 75}, "added_cations_1e14_per_cm2": {"Ac": 5.44, "Pb": 1.81}, "method": "Learned potentials made this structure. NEP89 quenched the two films, and PET-MAD relaxed them, and then, with every mass set to 25 u, melted the middle of the stack at 5000 K, held it at 3200 K for 4.5 ps, cooled it to 1400 K in 9 ps and then to 100 K, and relaxed it. r²SCAN at 500 eV (PAW, Γ point, dipole correction) then relaxed it for up to 12 steps, towards 0.12 eV/Å. Atoms tagged 0 stayed where the potentials put them, and those tagged 2 moved as one body. The undoped stacks' and crystalline oxides' values were calculated beforehand in the DFT code, with the same PAW files. A threshold shift is the vacuum step of a blank, which is the same stack with a layer of HfO₂, less this stack's.", "check_against_measurements": "This method missed its check: for six elements, differences between mean shifts were 0.32 V off, where 0.25 was allowed and predicting no change gives 0.44. That supports a large change's direction, and not its size. The other quantities are unchecked. No measured shift was compared for Ac. No measured shift was compared for Pb.", "limits": "There is no silicon channel, gate metal or fixed charge, and the layer was put at the interface by hand. The potentials have no explicit long-range electrostatics. PET-MAD's energies favour large dipoles more than r²SCAN's do, so it probably exaggerates differences between layers. The slab's free faces can set its gap. The melt's height is fixed by an assumed volume for each oxide, which the added thickness mostly repeats.", "note": "This is one small glass. Its step scatters from glass to glass by 0.6 to 1.2 V, depending on the layer, so only the mean of many is a prediction. A state's shares are as the DFT code divides it among the atoms, and another division would give other shares.", "zero_of_the_shifts": "The blank only adds HfO₂ to HfO₂, which should shift nothing, yet its vacuum step lies 0.26 ± 0.05 V from that of the stack with no layer, for an unknown cause. So the zero of these shifts is unsure by about that much, and those from the blank were mostly more negative than the measured ones.", "threshold_shift_of_all_cells_V": {"mean": -0.815, "standard_error": 0.072, "cells": 127, "mean_from_the_stack_with_no_layer": -0.549}, "r2SCAN": {"vacuum_step_hafnia_less_silica_eV": -0.474, "slab_gap_eV": 4.212, "highest_filled_state_shares": {"O": 0.96, "Si": 0.0, "Hf": 0.04, "Ac": 0.0, "Pb": 0.0}, "lowest_empty_state_shares": {"O": 0.42, "Si": 0.02, "Hf": 0.01, "Ac": 0.04, "Pb": 0.51}, "threshold_shift_V": -1.912, "largest_force_left_eV_per_angstrom": 0.085, "dopants": {"Ac": {"effective_coordination_number": 5.97, "oxygen_bond_angstrom": 2.554, "share_of_its_oxygens_on_Si": 0.56, "share_of_its_oxygens_on_Hf": 0.53}, "Pb": {"effective_coordination_number": 2.99, "oxygen_bond_angstrom": 2.315, "share_of_its_oxygens_on_Si": 0.57, "share_of_its_oxygens_on_Hf": 0.43}}, "Si_O_Si_bridges": 40, "oxygens_on_one_Si": 16, "O_O_bonds": 0}, "structure_from_the_learned_potentials": {"cell_angstrom": [10.5, 10.5, 30.0], "elements": "O Si Si Si O O O Si O O O Si Si O Si O Si Si Si O Si O O Si O O O Si Si O O O O O Si O O Si O O Si O O O O Si O O Si O O O O Si O Si O O O Si Si O O Si O O O O O O O O Hf O O Hf O O O O Hf O O Hf Hf O Hf O O O Hf O Hf O O O O O Hf O Hf O O O Hf O O Hf O O Hf Hf O O Hf O O O O Hf Hf O O O O Hf O Hf O O Hf O O O Hf O O O Hf O Hf O O Hf O Ac O Ac O Ac O O O O O O Pb Pb Ac O O Ac Ac", "tags": "1110001111100100011011100101100111000101100000110010101100000111001000012121221112122112221111122121211122121111212222112211112222121122222211211111111111111111111", "positions_angstrom": [[2.992, 3.554, 12.227], [4.077, 2.839, 11.302], [6.676, 7.048, 9.18], [1.159, 3.825, 6.023], [6.919, 7.622, 6.038], [6.469, 1.469, 6.26], [10.187, 4.173, 9.978], [9.295, 1.554, 16.965], [8.283, 3.104, 14.062], [7.319, 9.755, 10.701], [4.565, 9.69, 11.153], [8.874, 3.632, 6.348], [10.361, 4.846, 8.523], [0.82, 5.68, 16.467], [3.841, 4.795, 5.826], [1.033, 4.197, 7.609], [7.846, 0.888, 6.937], [8.184, 0.498, 10.122], [3.473, 10.39, 10.201], [4.77, 3.497, 5.427], [10.362, 4.64, 11.555], [9.831, 0.506, 10.25], [2.072, 2.037, 14.21], [8.081, 8.376, 6.922], [1.217, 0.791, 8.259], [8.048, 2.546, 17.015], [1.856, 8.238, 7.44], [9.887, 9.72, 15.408], [0.602, 10.4, 9.468], [8.982, 2.022, 6.641], [10.392, 9.069, 8.892], [5.472, 2.83, 12.088], [5.893, 7.6, 10.494], [0.573, 6.025, 11.798], [2.26, 1.358, 7.157], [3.602, 4.779, 7.426], [3.718, 9.927, 8.65], [8.403, 4.628, 13.688], [2.317, 4.683, 5.234], [7.794, 1.703, 11.094], [0.711, 5.726, 14.864], [7.567, 8.204, 8.482], [1.594, 2.268, 6.008], [10.159, 4.002, 5.396], [4.715, 6.122, 5.505], [6.066, 3.047, 6.31], [0.922, 9.877, 15.847], [3.616, 1.46, 10.597], [0.318, 7.854, 7.916], [0.245, 6.421, 8.689], [1.874, 10.056, 10.46], [8.157, 9.908, 6.381], [1.736, 4.626, 14.253], [4.162, 3.597, 8.368], [0.462, 3.358, 12.359], [6.038, 8.964, 11.367], [7.372, 3.883, 5.786], [3.384, 2.216, 7.969], [7.768, 0.681, 8.523], [3.17, 9.232, 7.274], [5.41, 7.195, 6.515], [4.305, 3.844, 9.96], [7.589, 5.851, 9.628], [1.785, 3.298, 13.305], [5.585, 6.609, 8.03], [2.811, 0.039, 6.38], [9.216, 0.742, 15.549], [9.612, 7.793, 6.795], [8.996, 4.578, 7.671], [4.389, 8.449, 6.583], [5.712, 3.369, 7.882], [9.386, 9.17, 13.966], [4.198, 0.006, 24.337], [1.704, 0.222, 18.841], [5.671, 0.007, 22.952], [8.961, 9.002, 18.549], [2.906, 8.763, 24.709], [8.191, 7.005, 22.758], [5.43, 7.779, 16.856], [9.423, 5.851, 20.156], [0.556, 1.891, 19.266], [8.194, 3.506, 22.759], [8.789, 4.702, 12.059], [4.199, 3.506, 24.34], [6.783, 5.259, 23.244], [9.34, 8.453, 20.45], [5.428, 9.864, 17.254], [5.666, 7.007, 22.95], [0.1, 1.756, 24.76], [0.099, 8.757, 24.763], [2.742, 10.376, 20.507], [9.533, 3.093, 19.734], [7.808, 3.536, 20.576], [6.918, 1.799, 20.99], [1.728, 5.505, 21.118], [2.945, 0.007, 22.752], [5.346, 8.755, 24.765], [1.71, 8.712, 21.111], [9.45, 3.506, 24.34], [6.976, 10.035, 18.732], [1.532, 5.261, 23.238], [1.558, 1.685, 21.079], [9.625, 5.452, 14.45], [0.164, 2.431, 17.163], [1.536, 1.758, 23.237], [0.415, 7.01, 22.947], [2.534, 7.005, 19.198], [6.786, 1.756, 23.245], [4.36, 9.597, 19.63], [2.15, 3.014, 18.905], [6.023, 6.174, 17.903], [0.552, 7.109, 20.307], [5.67, 3.507, 22.953], [4.226, 1.441, 20.675], [1.535, 8.759, 23.236], [0.42, 0.008, 22.946], [0.097, 5.258, 24.763], [5.344, 5.258, 24.766], [7.793, 7.312, 18.578], [3.185, 3.137, 20.643], [9.448, 7.007, 24.34], [8.197, 0.0, 22.76], [5.699, 2.692, 15.211], [7.469, 5.777, 16.537], [7.002, 5.249, 21.22], [5.992, 0.024, 20.416], [2.943, 3.509, 22.756], [9.453, 0.004, 24.339], [8.157, 5.259, 24.714], [8.159, 1.759, 24.715], [7.677, 7.063, 20.617], [2.903, 5.263, 24.709], [9.502, 0.542, 18.258], [5.033, 1.425, 17.7], [6.784, 8.757, 23.243], [2.939, 7.016, 22.754], [0.418, 3.509, 22.948], [2.907, 1.76, 24.709], [4.196, 7.008, 24.338], [5.347, 1.756, 24.766], [3.704, 6.515, 20.677], [5.531, 6.874, 19.765], [8.157, 8.756, 24.716], [6.073, 2.999, 17.197], [9.06, 8.768, 16.467], [9.373, 5.044, 17.754], [0.151, 7.768, 18.395], [7.282, 7.784, 14.921], [7.026, 5.481, 13.753], [2.471, 1.381, 16.462], [1.19, 7.227, 14.485], [6.311, 8.861, 12.93], [6.714, 8.831, 21.178], [6.468, 10.124, 15.635], [4.289, 4.689, 20.415], [6.951, 4.167, 18.793], [4.964, 4.627, 14.496], [0.623, 8.134, 12.536], [7.093, 3.808, 10.4], [3.552, 9.822, 16.623], [4.929, 4.677, 16.986], [2.1, 7.897, 16.959], [7.05, 1.184, 13.781]]}, "structure_after_r2SCAN": {"cell_angstrom": [10.5, 10.5, 30.0], "elements": "O Si Si Si O O O Si O O O Si Si O Si O Si Si Si O Si O O Si O O O Si Si O O O O O Si O O Si O O Si O O O O Si O O Si O O O O Si O Si O O O Si Si O O Si O O O O O O O O Hf O O Hf O O O O Hf O O Hf Hf O Hf O O O Hf O Hf O O O O O Hf O Hf O O O Hf O O Hf O O Hf Hf O O Hf O O O O Hf Hf O O O O Hf O Hf O O Hf O O O Hf O O O Hf O Hf O O Hf O Ac O Ac O Ac O O O O O O Pb Pb Ac O O Ac Ac", "tags": "1110001111100100011011100101100111000101100000110010101100000111001000012121221112122112221111122121211122121111212222112211112222121122222211211111111111111111111", "positions_angstrom": [[2.89, 3.482, 12.315], [3.902, 2.764, 11.297], [6.685, 7.046, 9.165], [1.159, 3.825, 6.023], [6.919, 7.622, 6.038], [6.469, 1.469, 6.26], [10.244, 4.125, 9.943], [8.754, 1.089, 16.789], [8.049, 2.89, 14.019], [7.304, 9.844, 10.725], [4.557, 9.793, 11.11], [8.874, 3.632, 6.348], [10.361, 4.846, 8.523], [0.489, 5.211, 16.624], [3.841, 4.795, 5.826], [1.033, 4.197, 7.609], [7.846, 0.888, 6.937], [8.163, 0.588, 10.109], [3.384, 10.38, 10.186], [4.77, 3.497, 5.427], [10.416, 4.425, 11.541], [9.806, 0.536, 10.236], [1.968, 1.557, 13.96], [8.081, 8.376, 6.922], [1.217, 0.791, 8.259], [7.476, 2.041, 16.82], [1.856, 8.238, 7.44], [9.474, 9.266, 15.293], [0.572, 10.405, 9.473], [8.982, 2.022, 6.641], [10.392, 9.069, 8.892], [5.277, 2.593, 12.078], [5.849, 7.658, 10.419], [0.693, 5.749, 11.899], [2.26, 1.358, 7.157], [3.602, 4.779, 7.426], [3.718, 9.927, 8.65], [8.28, 4.399, 13.645], [2.317, 4.683, 5.234], [7.739, 1.833, 10.99], [0.506, 5.266, 15.028], [7.567, 8.204, 8.482], [1.594, 2.268, 6.008], [10.159, 4.002, 5.396], [4.715, 6.122, 5.505], [6.066, 3.047, 6.31], [0.484, 9.493, 15.756], [3.346, 1.457, 10.546], [0.318, 7.854, 7.916], [0.245, 6.421, 8.689], [1.82, 9.951, 10.442], [8.157, 9.908, 6.381], [1.401, 4.046, 14.428], [4.162, 3.597, 8.368], [0.42, 3.026, 12.205], [6.003, 9.018, 11.279], [7.372, 3.883, 5.786], [3.384, 2.216, 7.969], [7.768, 0.681, 8.523], [3.17, 9.232, 7.274], [5.41, 7.195, 6.515], [4.201, 3.809, 9.981], [7.591, 5.863, 9.647], [1.649, 2.929, 13.254], [5.585, 6.609, 8.03], [2.811, 0.039, 6.38], [8.754, 0.278, 15.359], [9.612, 7.793, 6.795], [8.996, 4.578, 7.671], [4.389, 8.449, 6.583], [5.712, 3.369, 7.882], [9.166, 8.562, 13.872], [3.547, -0.435, 24.226], [1.121, -0.243, 18.726], [5.019, -0.434, 22.841], [8.41, 8.54, 18.432], [2.254, 8.322, 24.598], [7.539, 6.564, 22.646], [4.916, 7.442, 16.723], [8.82, 5.389, 20.051], [-0.043, 1.427, 19.11], [7.542, 3.065, 22.648], [8.881, 4.54, 12.1], [3.547, 3.065, 24.228], [6.131, 4.818, 23.132], [8.706, 7.993, 20.34], [4.983, 9.53, 17.055], [5.014, 6.566, 22.839], [-0.552, 1.315, 24.649], [-0.553, 8.316, 24.651], [2.098, 9.953, 20.431], [8.928, 2.624, 19.581], [7.233, 3.102, 20.466], [6.291, 1.38, 20.877], [1.118, 5.012, 21.026], [2.293, -0.434, 22.64], [4.695, 8.314, 24.654], [1.003, 8.311, 21.025], [8.799, 3.065, 24.229], [6.379, 9.558, 18.648], [0.88, 4.82, 23.127], [0.891, 1.265, 20.966], [9.39, 5.17, 14.592], [-0.395, 1.982, 17.013], [0.884, 1.317, 23.125], [-0.237, 6.568, 22.836], [1.957, 6.594, 19.206], [6.134, 1.315, 23.134], [3.718, 9.082, 19.715], [1.534, 2.581, 18.777], [5.458, 5.822, 17.747], [-0.037, 6.649, 20.215], [5.019, 3.066, 22.842], [3.56, 1.036, 20.539], [0.883, 8.318, 23.124], [-0.232, -0.433, 22.835], [-0.555, 4.817, 24.651], [4.692, 4.817, 24.654], [7.251, 6.817, 18.401], [2.519, 2.734, 20.524], [8.797, 6.566, 24.228], [7.545, -0.441, 22.648], [5.223, 2.456, 15.129], [6.776, 5.273, 16.243], [6.392, 4.806, 21.114], [5.37, -0.426, 20.31], [2.291, 3.068, 22.644], [8.802, -0.437, 24.228], [7.505, 4.818, 24.602], [7.508, 1.318, 24.603], [7.072, 6.611, 20.481], [2.251, 4.822, 24.598], [8.917, 0.073, 18.085], [4.562, 1.056, 17.622], [6.132, 8.316, 23.132], [2.287, 6.575, 22.642], [-0.234, 3.068, 22.836], [2.255, 1.318, 24.597], [3.544, 6.568, 24.227], [4.695, 1.315, 24.654], [3.165, 6.085, 20.611], [4.957, 6.428, 19.632], [7.505, 8.315, 24.604], [5.556, 2.65, 17.127], [8.583, 8.354, 16.343], [8.82, 4.606, 17.599], [-0.421, 7.331, 18.326], [6.872, 7.472, 14.73], [6.896, 5.228, 13.401], [2.019, 1.097, 16.327], [1.139, 6.705, 14.633], [6.204, 8.851, 12.843], [6.096, 8.377, 21.076], [6.032, 9.804, 15.485], [3.688, 4.249, 20.351], [6.457, 3.777, 18.664], [4.78, 4.496, 14.569], [0.657, 7.812, 12.75], [6.899, 3.975, 10.738], [3.108, 9.537, 16.493], [4.332, 4.301, 16.986], [1.67, 7.631, 17.0], [6.663, 1.001, 13.715]]}, "run_times": ["melt and quench of 2 cells with the learned potential PET-MAD, 64 runs (163 atoms): 2,033 to 6,212 s each on 4 vCPUs (AMD EPYC, Intel Xeon).", "r²SCAN relaxation, 128 runs (163 atoms): 341 to 1,994 s each on 16 vCPUs (AMD EPYC, Intel Xeon).", "HSE06 single point, 4 runs (163 atoms): 802 to 1,280 s each on 16 vCPUs (AMD EPYC, Intel Xeon)."]}